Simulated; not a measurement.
{"formula": "SiP2", "space_group": "Pa-3", "property": "relaxed structure and ground state", "method": {"name": "rev-vdW-DF2", "program": "VASP 6.6.1", "in_general": "The crystal is relaxed with density functional theory in VASP, a plane-wave PAW code, using rev-vdW-DF2, a nonlocal van der Waals functional, with spin. DFT starts from a learned potential's guess (PET-MAD or PET-OMat) where that lies near the starting structure, and from the starting structure too where the guess goes far. A few collinear magnetic orders are tried wherever a moment survives, and the relaxation keeps the starting symmetry unless such an order lowers it. All this is at 0 K, for perfectly ordered crystals, without zero-point energy, spin–orbit coupling or a Hubbard U. VASP gives the energies, forces and stresses, and our own optimiser moves the atoms and the cell, with the stress corrected for the finite cutoff."}, "values": {"volume_Å3_per_atom": 15.75, "density_g_per_cm3": 3.16, "formation_energy_eV_per_atom": -0.16, "band_gap_eV": 0.0, "magnetic_order": "none"}, "structure": {"cell": {"a": 5.738}, "sites": [["Si", "4a", 0, 0, 0], ["P", "8c", 0.3908, 0.3908, 0.3908]], "relaxed_in": "rev-vdW-DF2", "starting_structure": "a measured one from the Crystallography Open Database", "before_relaxation": {"space_group": "Pa-3", "cell": {"a": 5.691}, "sites": [["Si", "4a", 0, 0, 0], ["P", "8c", 0.3906, 0.3906, 0.3906]]}}, "measured": ["Measured at an unlisted temperature: a = 5.691 Å (Zeitschrift für Kristallographie 167, 1, 1984; COD 8104412). The relaxed volume is 2.5% larger. In the measured cell, the relaxed fractional coordinates put every atom within 0.01 Å of its measured place."], "notes_on_the_results": {"notes": ["Relaxed SiP₂: space group Pa-3, 12 atoms in the primitive cell, 15.75 Å³ per atom, 3.16 g/cm³", "Neighbours: Si has 6 P at 2.41 Å [SiP₆ octahedron, angles 86 to 94°]. P has 1 P at 2.17 Å and 3 Si at 2.41 Å.", "Formation energy: −0.160 eV per atom, from Si (space group Fd-3m) and black P (space group Cmce; measured enthalpies start from red P or else from white P, which lies higher).", "Magnetism: no moments survive from a start with parallel spins.", "Band gap (rev-vdW-DF2): none, so it is a metal. Its electrons could fill whole bands, but these overlap the next by at least 0.77 eV. The density of states at the Fermi level, averaged over about 0.1 eV, is 0.14 per eV per atom."]}, "run_times": {"this_calculation": ["VASP, rev-vdW-DF2 single point, 2 runs (12 atoms): 15 s (32 k-points, spin-polarised, light settings) and 26 s (250 k-points) on 16 vCPUs.", "The learned potential PET-OMat, finite-difference Hessian to precondition DFT's relaxation (12 atoms): 12 s on 4 vCPUs (AMD EPYC).", "VASP, rev-vdW-DF2 relaxation (12 atoms, 108 k-points, 3 steps): 37 s on 16 vCPUs (Intel Xeon).", "VASP, rev-vdW-DF2 single point with band energies (12 atoms, 250 k-points, bands at 65 k-points): 54 s on 16 vCPUs (AMD EPYC).", "Together these used 36 vCPU-minutes."]}}